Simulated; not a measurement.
{"formula": "Pt2Cu5Zn", "space_group": "Pbam", "property": "optical response and colour of a metal", "method": {"name": "r²SCAN", "program": "dft", "known_error": "In our tests on 21 metals, its reflectance near 633 nm missed the measured one by 4 percentage points in the median, but by 19 to 28 in copper, TiN and AuAl₂, and in an earlier test by 38 in VN."}, "notes": ["The spectrum is that of independent particles, without local fields or spin–orbit coupling. The free electrons' damping isn't calculated, but taken as 0.1 eV. The transitions between bands are smeared by 0.1 eV, and their lifetimes, which would smooth peaks and dips, are left out.", "A reflectance is a flat surface's at normal incidence, and the colour is that of its mirror reflection in daylight. They and ε are means over polarisations. The film is free-standing and has that mean ε, and the sunlight is AM1.5G. The sphere is far smaller than the wavelength, and a value for a range is a mean over photon energy.", "r²SCAN puts the filled d bands of Cu too high, so any transitions from them begin too low, in a true metal by some tenths of an eV.", "The lowest plasmon is taken as the first energy at which ε₁ rises through zero with an ε₂ under 2, or under 5 if that zero is sharp."], "values": {"unscreened_plasma_energy_of_free_electrons_eV": 5.93, "least_unscreened_plasma_energy_over_polarisations_eV": 5.84, "polarisation_of_plasmon_and_onset": "none, as they are those of the mean ε", "lowest_plasmon_eV": null, "interband_onset_eV": null, "reflectance_percent": {"450 nm": 59, "550 nm": 63, "633 nm": 68, "650 nm": 69}, "permittivity_at_633_nm": {"ε1": -12, "ε2": 18}, "interband_ε2": {"0.5 eV": 18, "0.75 eV": 27, "1 eV": 58, "1.25 eV": 44, "1.5 eV": 29, "2 eV": 17, "3 eV": 10, "5 eV": 5.1}, "plasmonic_quality_−ε1/ε2_at_633_nm": 0.67, "colour_CIELAB": {"L*": 84, "a*": 2, "b*": 4, "C*": 5}, "sunlight_absorbed_by_an_opaque_piece_percent": 32, "daylight_through_a_10_nm_film_percent": 26, "width_of_hyperbolic_range_eV": 0.0, "absorption_of_a_small_sphere_in_water_um2_per_um3": {"400 to 700 nm": 18, "700 to 1350 nm": 3.4}, "mean_interband_ε2_from_800_to_2500_nm": 37}, "structure": {"cell": {"a": 5.256, "b": 10.508, "c": 3.674}, "sites": [["Pt", "4g", 0.2432, 0.3766, 0], ["Cu", "2b", 0, 0, 0.5], ["Cu", "4g", 0.2406, 0.128, 0], ["Cu", "4h", 0.0077, 0.7514, 0.5], ["Zn", "2d", 0, 0.5, 0.5]], "relaxed_in": "r²SCAN", "starting_structure": "a calculated one from the Alexandria database"}, "ground_state": {"method": "r²SCAN", "program": "dft", "energy_above_hull_meV_per_atom": 0, "magnetic_order": "none"}, "notes_on_the_results": {"notes": ["The free electrons' plasma energy is 5.93 eV (5.9 along a, 5.8 along b and 6.1 along c). The mean ε₁ first rises through zero at 0.87 eV, but with an ε₂ of 49 that is too damped to count as a plasmon. The mean ε has no plasmon up to 24 eV.", "Up to 8 eV, the mean ε₂ of the transitions between bands has a local peak of 58 at 1.0 eV. It is already over 1 at 0.3 eV, the lowest energy that is looked at, so no onset is given.", "At 633 nm, depending on the polarisation, it reflects 67% along a, 68% along b and 69% along c, a contrast of 2 points.", "The absorption of a small sphere of it in water has no strong, clear peak between 0.5 and 5 eV, but rises to 78 μm² per μm³ by 5 eV. The sphere's plasmon needs ε₁ near −3.5 and a small ε₂.", "From 5.09 eV to 5.46 eV, ε₁ is negative for one polarisation and positive for another, and that is the widest of several such stretches. But to count as hyperbolic it has to be larger in size than ε₂ in both, and no such range is 0.05 eV wide. Within that stretch it comes nearest at 5.20 eV, where ε is −0.17 + 5.1i along a, −0.21 + 5.2i along b and 0.22 + 5.4i along c."]}, "run_times": {"this_property": ["r²SCAN single point with independent-particle optics (16 atoms, 288 k-points, 144-point k-mesh for the optics, 231 bands, k·p interpolation between the k-points): 3.0 min on 4 vCPUs (AMD EPYC)."]}}